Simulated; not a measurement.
{"formula": "Gd2Si2O7", "space_group": "C2/m", "property": "magnetocrystalline anisotropy and orbital moments", "method": {"name": "r²SCAN with spin–orbit coupling, in the projected form, by second variation, and then self-consistently", "program": "dft", "known_error": "On insulators of Gd and Eu in our tests, the results that passed our checks missed the measured anisotropy by up to 0.4 meV for each such atom. r²SCAN has no unique form for spins that can tilt. On 60 random magnets with small cells, in the DFT code but with older PAW data and coarser k-meshes, the spin–orbit part in its multicollinear form, which we trust less, differed from the projected form's by a median of 21%, and had the other sign for 6."}, "notes": ["These values belong to the calculated collinear order, which may well not be the real one, and another order would have others.", "A half-filled f shell has next to no orbital moment, so its own anisotropy is small. In our tests on gadolinium and on compounds of it and of europium, the results that passed our checks missed the measured anisotropy by up to 0.4 meV for each such atom in insulators, in r²SCAN, and by up to 1.8 in metals, in PBEsol.", "The anisotropy is for 0 K, and includes the dipolar energy. We haven't tested the orbital moments against measurements.", "The remaining notes are on the crystal's structure and ground state.", "The gap in r²SCAN is typically 20 to 30% too narrow, by our tests.", "r²SCAN can choose the wrong magnetic order, or give one to a crystal that really has none."], "caution": "The crystal's structure or ground state is in some doubt; see the notes after the results.", "structure": {"cell": {"a": 6.979, "b": 9.116, "c": 4.748, "beta": 101.49}, "sites": [["Gd", "4g", 0, 0.3054, 0], ["Si", "4i", 0.2164, 0, 0.4146], ["O", "2c", 0, 0, 0.5], ["O", "4i", 0.3763, 0, 0.7136], ["O", "8j", 0.2358, 0.1469, 0.2257]], "relaxed_in": "r²SCAN", "starting_structure": "a calculated one from the Alexandria database"}, "values": {"anisotropy_constant_MJ_per_m3": 0.48, "anisotropy_energy_meV_per_magnetic_atom": 0.22, "easy_axis": "[−0.09 0 1]", "hard_axis": "[1 0 0.47]", "direction_is_clear_of_the_known_error": false, "orbital_moments_μB": {"spins along [−0.09 0 1]": {"Gd": 0.016}, "spins along b": {"Gd": 0.015}}}, "ground_state": {"method": "r²SCAN", "program": "dft", "energy_above_hull_meV_per_atom": 9, "magnetic_order": "antiferromagnetic"}, "notes_on_the_results": {"notes": ["In the calculated order, spins are opposed in all of the Gd–Gd pairs at 3.55 Å and in all at 3.63 Å. The real crystal's pattern can be another.", "Spin–orbit coupling is added to the collinear state by second variation, and then self-consistently. In r²SCAN the spin moments within atomic spheres are Gd ±6.86 μB. Without spin–orbit coupling, and on a rough k-mesh, the gap is about 5.0 eV. With the coupling, the narrowest in the self-consistent runs is 4.84 eV.", "The easiest direction comes out as [−0.09 0 1]. Spins along b cost 0.221 meV per magnetic atom more, and along [1 0 0.47], the hardest, 0.244. The barrier between the first two is K = 0.48 MJ/m³. K is less than semilocal functionals can miss by for half-filled f shells, so which direction is easier isn't settled.", "In meV per magnetic atom, the energy along b less that along [−0.09 0 1] is made of +0.133 from spin–orbit coupling in second variation, −0.004 from making it self-consistent and +0.093 from the dipolar fields between the atoms (without a sample's shape). Half the change in each element's spin–orbit energy is Gd +0.112, Si −0.001, O +0.003. That splits what two elements cause together equally between them, and would add up to the first part if second order were exact.", "Orbital moments are means over a site's atoms, projected on orthogonalised (Löwdin) atomic orbitals, in second variation, and positive where parallel to the atom's spin.", "The dipolar part is summed over the spin density of the run without spin–orbit coupling. It leaves out each atom's field on itself, taking an atom to be all the points that lie nearest to it. With touching spheres as the atoms, it would be +0.095 meV per magnetic atom, in place of +0.093.", "In its projected form, r²SCAN sees the spin density only along the direction that is being tested, so a tilt of the spins away from that direction has no exchange field.", "The finest k-mesh has 600 points, with a smearing of 0.05 eV. The directions are compared by their free energies at that smearing. The PAW data and the cutoff, of 594 eV, are the defaults of the DFT code.", "The remaining notes are on the crystal's structure and ground state.", "The crystal lies 9 meV per atom above another structure of this formula, a measured one (COD 8103805) in space group P-1."]}, "run_times": {"this_property": ["r²SCAN single point (11 atoms, 75 k-points, spin-polarised): 16 s on 8 vCPUs (Intel Xeon).", "NumPy and SciPy, dipolar sum over the spin density: 7 s on 8 vCPUs (Intel Xeon).", "r²SCAN single point with force-theorem magnetic anisotropy, continued from the converged state (11 atoms, 75 k-points, 600-point k-mesh for the non-self-consistent bands, spin-polarised): 1.9 min on 8 vCPUs (Intel Xeon).", "r²SCAN+SOC single point, 4 runs (11 atoms, 600 k-points, non-collinear): 5.4 to 8.2 min each on 8 vCPUs (Intel Xeon), summing to 28 min.", "Together these used 4.0 vCPU-hours."]}}